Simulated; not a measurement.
{"material": "amorphous Hf₇₄Ti₂₆ oxide", "nominal_atomic_percent": {"Hf": 24.67, "O": 66.67, "Ti": 8.67}, "how_its_cells_were_made": "The learned potential PET-MAD-S 1.6 cooled 6 melts of about 102 atoms (starting temperature 4100 to 4500 K) at 90 to 99 K/ps, with its pressure corrected to DFT's, to 45% of their starting temperature, and then to 300 K in a few ps. VASP, in r²SCAN+rVV10 without spin, then relaxed each glass's atoms and volume at 0 K. Springs kept the hot anions from pairing. So fast a quench leaves more disorder than a real glass has, and the composition may really crystallise or unmix.", "cell": "Number 5 of 6. One cell's values scatter about the glass's.", "atoms_in_the_cell": {"Hf": 25, "O": 68, "Ti": 9}, "structure": {"method": "A learned potential's quench, last relaxed in r²SCAN+rVV10 by our DFT code.", "cubic_cell_side_angstrom": 10.635, "positions_angstrom": {"Hf": [[5.77, 10.58, 6.24], [7.95, 0.22, 9.06], [7.94, 5.6, 4.46], [7.97, 8.06, 6.67], [4.13, 3.62, 0.84], [4.98, 6.41, 10.25], [0.42, 7.28, 7.93], [1.49, 4.06, 2.62], [10.4, 1.17, 1.03], [2.88, 9.05, 5.29], [2.37, 1.44, 6.69], [5.33, 2.78, 8.76], [5.06, 6.66, 7.04], [10.51, 7.65, 3.53], [1.19, 6.39, 0.59], [2.52, 9.07, 1.24], [4.72, 6.09, 3.35], [10.03, 10.58, 5.96], [9.37, 3.95, 0.0], [4.51, 3.41, 5.45], [2.1, 1.03, 3.3], [7.88, 4.93, 7.86], [10.58, 1.98, 8.45], [9.85, 3.07, 4.91], [2.05, 5.82, 5.15]], "O": [[9.75, 0.54, 9.88], [9.84, 9.48, 4.13], [1.44, 0.01, 5.21], [9.37, 3.65, 8.56], [4.76, 5.48, 1.52], [5.57, 4.46, 10.08], [8.27, 5.49, 10.0], [6.59, 6.67, 3.41], [7.93, 8.87, 8.7], [7.71, 9.93, 5.74], [1.68, 9.23, 10.0], [6.61, 7.29, 0.44], [8.37, 3.74, 3.57], [3.65, 10.36, 6.7], [6.86, 1.0, 2.73], [1.12, 5.73, 6.9], [4.19, 2.29, 7.12], [1.3, 7.75, 4.98], [8.97, 6.5, 2.75], [6.0, 0.56, 8.22], [7.32, 2.31, 9.64], [10.58, 4.84, 1.31], [0.8, 8.14, 1.76], [2.18, 8.34, 7.34], [3.87, 7.12, 5.14], [1.16, 0.31, 7.9], [3.03, 7.24, 0.45], [6.79, 0.03, 0.15], [5.93, 4.41, 4.34], [10.36, 7.32, 9.85], [4.87, 9.9, 4.54], [4.37, 8.93, 9.4], [8.98, 0.95, 7.48], [3.83, 6.21, 8.57], [3.48, 0.66, 9.2], [6.4, 6.56, 8.59], [5.97, 3.14, 2.01], [1.4, 6.12, 3.08], [6.15, 3.98, 7.36], [8.8, 8.25, 0.81], [9.15, 10.6, 1.93], [9.02, 6.66, 7.82], [2.97, 2.53, 2.23], [0.41, 2.23, 2.99], [5.79, 8.55, 6.77], [2.77, 9.71, 3.28], [3.0, 2.12, 4.84], [8.65, 2.5, 1.17], [0.35, 2.68, 10.38], [3.57, 4.92, 6.48], [4.32, 10.24, 1.22], [1.48, 0.29, 1.47], [8.9, 1.27, 4.55], [1.63, 3.05, 7.8], [3.35, 4.62, 3.92], [0.74, 4.28, 4.6], [7.01, 9.13, 2.84], [0.22, 1.93, 6.2], [2.42, 4.72, 0.98], [5.95, 1.87, 5.1], [10.0, 8.85, 6.98], [4.46, 7.97, 2.54], [6.91, 6.25, 6.17], [3.47, 3.59, 9.44], [8.76, 4.34, 6.03], [5.06, 1.89, 0.06], [1.36, 5.64, 9.32], [9.08, 7.14, 5.13]], "Ti": [[5.17, 9.57, 2.77], [2.49, 4.68, 8.28], [7.59, 7.58, 1.94], [2.62, 9.68, 8.61], [6.84, 1.81, 0.81], [8.42, 7.39, 9.84], [6.81, 2.69, 3.59], [8.33, 10.48, 3.44], [4.92, 10.53, 10.0]]}}, "density": {"method": "The volume that VASP's r²SCAN+rVV10 gave after the learned potential's quench.", "known_error": "It was 4% from the measured density (root mean square) in 45 oxide glasses and dense films.", "g_per_cm3": 8.26}, "thermal_conductivity": {"method": "Calculated by the harmonic theory of Allen and Feldman, in r²SCAN+rVV10 without spin, by our plane-wave PAW DFT code. That relaxed the cell's atoms again at its volume, to 0.003 eV/Å, and found its force constants by perturbation theory, at 500 eV and Γ. They were interpolated to 4×4×4 wavevectors, with the long-ranged forces of the Born charges. A mode's diffusivity sums its couplings to the others by the heat flux, and we gave that sum's delta function a Gaussian's standard deviation of 1.2 meV, which is four spacings of the lower half of the modes. The modes have Bose–Einstein statistics, and the structure is frozen at every temperature. Anharmonicity, the long free paths of sound waves, any electrons' heat and a film's interfaces are left out.", "known_error": "It usually reads low, and it failed its check on films. For about 55 bulk oxide glasses at room temperature, it gave a median 0.8 of the measured value, and 0.65 to 1.1 for eight in ten. About a quarter of those were measured as diffusivities, which we multiplied by our own heat capacities. For 19 oxide and nitride films the median was 0.8 too, but that range was 0.5 to 1.6, and it predicted the changes between one laboratory's films no better than assuming none. In–Zn and In–Ga–Zn oxides read 0.45 to 0.75, and no oxide of Hf or Zr could be checked. Other temperatures are nearly unchecked, and the cold values can be much lower still, as Si₃N₄'s was at 100 K.", "at_300_k_w_per_m_k": 0.884, "along_x_y_and_z_at_300_k_w_per_m_k": [0.829, 0.84, 0.983], "by_temperature_w_per_m_k": {"100 K": 0.406, "150 K": 0.578, "200 K": 0.713, "250 K": 0.812, "300 K": 0.884, "400 K": 0.974, "500 K": 1.03, "600 K": 1.06}}, "dielectric_response": {"method": "Perturbation theory in r²SCAN+rVV10 by our DFT code, on a shifted 2×2×2 mesh, with the ions' part from the harmonic modes at Γ. One soft mode can dominate that part in a cell.", "known_error": "These weren't themselves checked against measurements. In 356 oxide cells both constants were a median 2% above those of a method in VASP, whose static constant erred by about 25% against measured oxides. That one was 1.6 to 1.8 times too high for five of nine films with much La or Zr, and only 0.4 to 0.6 of the four highest measured constants, those of Nb₂O₅, SrTa₂O₆, LaLuO₃ and a bismuth borate.", "electronic_dielectric_constant": 4.75, "static_dielectric_constant": 23.7, "mean_born_charges_e": {"Hf": 5.17, "O": -2.54, "Ti": 4.83}}, "run_times": ["r²SCAN+rVV10 relaxation, perturbation theory with a field and Allen–Feldman sums in our DFT code (102 atoms): 820 s on 16 vCPUs (AMD EPYC)."]}